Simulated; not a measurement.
{"series": "The ions of PH₃₋ₙ(NH2)ₙ, in the gas", "what_changes": "the number of H ligands that NH2 replaces, n", "about": "These values are gathered from the members' own records, and the series may have further members that aren't given here. A pair of members is compared in the methods that have both. The methods disagree on it if two put it in opposite orders, each by more than any stated margin, and it's otherwise too close to tell if one is within that margin. Signs are counted likewise. A percentage is null where the mean size is within the margin. Agreement between methods doesn't show that they're right.", "quantities": [{"quantity": "the vertical ionisation energy, in eV", "methods_and_checks": ["Single points in PySCF, in a triple-zeta basis with diffuse functions (quadruple zeta for CCSD(T)), on ωB97X-D3(BJ) structures, with a shared spin–orbit shift and, unless the value is vertical, zero-point energy. A member may never have been made. The check that follows covers only the members that are marked as within it. On 58 measured vertical ionisation energies of main-group molecules (all closed-shell, and mostly halides, hydrides and organics), ωB97M-V is off by a mean of 0.14 eV (1.3%), which passes the limit of 3% that was set beforehand, as do its trends."], "members": [{"member": "PH3", "note": "It's within the check.", "ωB97M-V": 10.55, "PBE0-D3(BJ)": 10.45, "r²SCAN-D4": 10.41, "B2GP-PLYP-D3(BJ)": 10.44, "CCSD(T)": 10.56}, {"member": "PH2(NH2)", "ωB97M-V": 9.86, "PBE0-D3(BJ)": 9.73, "r²SCAN-D4": 9.65, "B2GP-PLYP-D3(BJ)": 9.77, "CCSD(T)": 9.89}, {"member": "P(NH2)3", "ωB97M-V": 8.44, "PBE0-D3(BJ)": 8.25, "r²SCAN-D4": 8.12, "B2GP-PLYP-D3(BJ)": 8.38, "CCSD(T)": 8.51}], "agreement": {"margin": 0.05, "all methods": {"on_each_member's_sign": {"agree": 3, "disagree": 0}, "on_each_pair's_order": {"agree": 3, "disagree": 0}}, "PBE0-D3(BJ) against ωB97M-V": {"on_each_member's_sign": {"agree": 3, "disagree": 0}, "on_each_pair's_order": {"agree": 3, "disagree": 0}, "mean_difference": -0.14, "mean_absolute_difference_as_percent_of_the_mean_size": 1.5, "mean_absolute_difference_in_changes_between_members_as_percent_of_their_mean_size": 4.3}, "r²SCAN-D4 against ωB97M-V": {"on_each_member's_sign": {"agree": 3, "disagree": 0}, "on_each_pair's_order": {"agree": 3, "disagree": 0}, "mean_difference": -0.223, "mean_absolute_difference_as_percent_of_the_mean_size": 2.3, "mean_absolute_difference_in_changes_between_members_as_percent_of_their_mean_size": 8.5}, "B2GP-PLYP-D3(BJ) against ωB97M-V": {"on_each_member's_sign": {"agree": 3, "disagree": 0}, "on_each_pair's_order": {"agree": 3, "disagree": 0}, "mean_difference": -0.0867, "mean_absolute_difference_as_percent_of_the_mean_size": 0.9, "mean_absolute_difference_in_changes_between_members_as_percent_of_their_mean_size": 2.4}, "CCSD(T) against ωB97M-V": {"on_each_member's_sign": {"agree": 3, "disagree": 0}, "on_each_pair's_order": {"agree": 3, "disagree": 0}, "mean_difference": 0.0367, "mean_absolute_difference_as_percent_of_the_mean_size": 0.4, "mean_absolute_difference_in_changes_between_members_as_percent_of_their_mean_size": 2.8}}}, {"quantity": "the adiabatic ionisation energy, in eV", "methods_and_checks": ["Single points in PySCF, in a triple-zeta basis with diffuse functions (quadruple zeta for CCSD(T)), on ωB97X-D3(BJ) structures, with a shared spin–orbit shift and, unless the value is vertical, zero-point energy. A member may never have been made. Each ion has the lowest form that any start reached. Other isomers weren't searched for, and may lie lower. The check that follows covers only the members that are marked as within it. On 34 measured adiabatic ionisation energies of main-group molecules (mostly small hydrides, halides and alkyls, and none of Ga, In, Sn or Zn), ωB97M-V is off by a mean of 0.16 eV (1.6%), which passes the limit of 3% that was set beforehand, as do its trends."], "members": [{"member": "PH3", "ωB97M-V": 9.85, "PBE0-D3(BJ)": 9.72, "r²SCAN-D4": 9.68, "B2GP-PLYP-D3(BJ)": 9.68, "CCSD(T)": 9.81}, {"member": "PH2(NH2)", "ωB97M-V": 8.53, "PBE0-D3(BJ)": 8.38, "r²SCAN-D4": 8.3, "B2GP-PLYP-D3(BJ)": 8.42, "CCSD(T)": 8.56}, {"member": "P(NH2)3", "ωB97M-V": 7.53, "PBE0-D3(BJ)": 7.32, "r²SCAN-D4": 7.22, "B2GP-PLYP-D3(BJ)": 7.43, "CCSD(T)": 7.6}], "agreement": {"margin": 0.05, "all methods": {"on_each_member's_sign": {"agree": 3, "disagree": 0}, "on_each_pair's_order": {"agree": 3, "disagree": 0}}, "PBE0-D3(BJ) against ωB97M-V": {"on_each_member's_sign": {"agree": 3, "disagree": 0}, "on_each_pair's_order": {"agree": 3, "disagree": 0}, "mean_difference": -0.163, "mean_absolute_difference_as_percent_of_the_mean_size": 1.9, "mean_absolute_difference_in_changes_between_members_as_percent_of_their_mean_size": 3.4}, "r²SCAN-D4 against ωB97M-V": {"on_each_member's_sign": {"agree": 3, "disagree": 0}, "on_each_pair's_order": {"agree": 3, "disagree": 0}, "mean_difference": -0.237, "mean_absolute_difference_as_percent_of_the_mean_size": 2.7, "mean_absolute_difference_in_changes_between_members_as_percent_of_their_mean_size": 6.0}, "B2GP-PLYP-D3(BJ) against ωB97M-V": {"on_each_member's_sign": {"agree": 3, "disagree": 0}, "on_each_pair's_order": {"agree": 3, "disagree": 0}, "mean_difference": -0.127, "mean_absolute_difference_as_percent_of_the_mean_size": 1.5, "mean_absolute_difference_in_changes_between_members_as_percent_of_their_mean_size": 3.0}, "CCSD(T) against ωB97M-V": {"on_each_member's_sign": {"agree": 3, "disagree": 0}, "on_each_pair's_order": {"agree": 3, "disagree": 0}, "mean_difference": 0.02, "mean_absolute_difference_as_percent_of_the_mean_size": 0.5, "mean_absolute_difference_in_changes_between_members_as_percent_of_their_mean_size": 4.7}}}, {"quantity": "the peak of the total cross section for ionisation by electrons, in Å²", "methods_and_checks": ["The binary-encounter-Bethe (BEB) model, on PySCF's Hartree–Fock orbitals with its threshold moved to DFT's ionisation energy, or on G₀W₀'s levels from ωB97X-D3(BJ). Both have core potentials beyond Ne. On 13 measured peak cross sections of main-group molecules (etchants, CO2 and halides of Si, Ga, Ge and Sn), BEB on Hartree–Fock's levels is off by a mean of 1.54 Å² (20.6%), and it misses the limits that were set beforehand (20% in values, 50% in their differences, and 85% of those with the right sign). On those 13, BEB on G₀W₀'s levels is off by 22.7%, and misses the limits too. On 7 more (alcohols, oxides of nitrogen and C2H2), which are too few to judge, the two are off by 12.5% and 20.6%, or 16.1% and 19.5% with a rough value for SiMe4."], "members": [{"member": "PH3", "BEB on Hartree–Fock's levels": 4.86, "BEB on G₀W₀'s levels": 5.08}, {"member": "PH2(NH2)", "BEB on Hartree–Fock's levels": 6.83, "BEB on G₀W₀'s levels": 7.39}, {"member": "P(NH2)3", "BEB on Hartree–Fock's levels": 11.0, "BEB on G₀W₀'s levels": 12.3}], "agreement": {"BEB on G₀W₀'s levels against BEB on Hartree–Fock's levels": {"on_each_member's_sign": {"agree": 3, "disagree": 0}, "on_each_pair's_order": {"agree": 3, "disagree": 0}, "mean_difference": 0.693, "mean_absolute_difference_as_percent_of_the_mean_size": 9.2, "mean_absolute_difference_in_changes_between_members_as_percent_of_their_mean_size": 17.6}}}, {"quantity": "the mean static electronic polarisability, in Å³", "methods_and_checks": ["ωB97M-V without its VV10 term, in PySCF, with all electrons in x2c-TZVPPall and diffuse functions. The polarisability is the electronic part alone, from the dipole in small static fields. The check that follows covers only the members that are marked as within it. On 16 measured polarisabilities (of hydrides, halides, three metallocenes and OsO4), ωB97M-V is off by a mean of 0.31 Å³ (3.6%), which passes the limit of 6% that was set beforehand, as do its trends."], "members": [{"member": "PH3", "note": "It's within the check.", "ωB97M-V": 4.53}, {"member": "PH2(NH2)", "ωB97M-V": 5.69}, {"member": "P(NH2)3", "ωB97M-V": 8.48}]}]}